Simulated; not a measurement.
{"material": "amorphous SiO₂/largely crystalline HfO₂ with an oxide layer of 75% Po and 25% Ga", "family": "dipole layers between amorphous silica and largely crystalline hafnia", "design": {"dopant": "Po", "codopant": "Ga", "share": 25}, "added_cations_1e14_per_cm2": {"Ga": 1.81, "Po": 5.44}, "method": "Learned potentials made this structure. NEP89 quenched the two films, and PET-MAD relaxed them, and then, with every mass set to 25 u, melted the middle of the stack at 5000 K, held it at 3200 K for 4.5 ps, cooled it to 1400 K in 9 ps and then to 100 K, and relaxed it. r²SCAN at 500 eV (PAW, Γ point, dipole correction) then relaxed it for up to 12 steps, towards 0.12 eV/Å. Atoms tagged 0 stayed where the potentials put them, and those tagged 2 moved as one body. The undoped stacks' and crystalline oxides' values were calculated beforehand in the DFT code, with the same PAW files. A threshold shift is the vacuum step of a blank, which is the same stack with a layer of HfO₂, less this stack's.", "check_against_measurements": "This method missed its check: for six elements, differences between mean shifts were 0.32 V off, where 0.25 was allowed and predicting no change gives 0.44. That supports a large change's direction, and not its size. The other quantities are unchecked. No measured shift was compared for Ga. No measured shift was compared for Po.", "limits": "There is no silicon channel, gate metal or fixed charge, and the layer was put at the interface by hand. The potentials have no explicit long-range electrostatics. PET-MAD's energies favour large dipoles more than r²SCAN's do, so it probably exaggerates differences between layers. The slab's free faces can set its gap. The melt's height is fixed by an assumed volume for each oxide, which the added thickness mostly repeats.", "note": "This is one small glass. Its step scatters from glass to glass by 0.6 to 1.2 V, depending on the layer, so only the mean of many is a prediction. A state's shares are as the DFT code divides it among the atoms, and another division would give other shares.", "zero_of_the_shifts": "The blank only adds HfO₂ to HfO₂, which should shift nothing, yet its vacuum step lies 0.26 ± 0.05 V from that of the stack with no layer, for an unknown cause. So the zero of these shifts is unsure by about that much, and those from the blank were mostly more negative than the measured ones.", "threshold_shift_of_all_cells_V": {"mean": -0.705, "standard_error": 0.066, "cells": 123, "mean_from_the_stack_with_no_layer": -0.446}, "r2SCAN": {"vacuum_step_hafnia_less_silica_eV": -0.725, "slab_gap_eV": 2.97, "highest_filled_state_shares": {"O": 0.94, "Si": 0.0, "Hf": 0.05, "Po": 0.0, "Ga": 0.0}, "lowest_empty_state_shares": {"O": 0.49, "Si": 0.04, "Hf": 0.01, "Po": 0.46, "Ga": 0.0}, "threshold_shift_V": -1.274, "largest_force_left_eV_per_angstrom": 0.111, "dopants": {"Ga": {"effective_coordination_number": 4.4, "oxygen_bond_angstrom": 1.874, "share_of_its_oxygens_on_Si": 0.12, "share_of_its_oxygens_on_Hf": 1.0}, "Po": {"effective_coordination_number": 4.18, "oxygen_bond_angstrom": 2.123, "share_of_its_oxygens_on_Si": 0.26, "share_of_its_oxygens_on_Hf": 0.65}}, "Si_O_Si_bridges": 43, "oxygens_on_one_Si": 10, "O_O_bonds": 0}, "HSE06_on_that_structure": {"vacuum_step_hafnia_less_silica_eV": -0.779, "slab_gap_eV": 3.943}, "structure_from_the_learned_potentials": {"cell_angstrom": [10.5, 10.5, 29.0], "elements": "O O O O Si O O Si O O O Si O O Si O O Si O O O O O O O O O O Si O Si O Si O O Si O Si O O O O Si O Si O O Si O O Si Si Si O O Si O O O O O Si Si O Si Si O Si Si Si O O O O O O O O O O O Hf Hf O Hf Hf O O O O O O O O O O O O O Hf O Hf O Hf O O O Hf O O O O Hf O O O O O Hf O Hf O Hf Hf Hf Hf Hf Hf Hf Hf O O O Hf Hf O O Hf O O O Hf O Hf Po Po O Po O Po O Po O O O O O O O Po Ga O O O O Ga O", "tags": "10111101010011110011001101001001100010001001010101010111000000010100100111211111222121211122212122222212121112221111221211211111212212222222111211111111111111111111111", "positions_angstrom": [[0.924, 1.925, 9.694], [8.316, 8.392, 5.262], [0.69, 6.924, 13.541], [2.245, 1.833, 12.248], [3.791, 1.737, 11.796], [9.023, 7.67, 12.076], [6.318, 6.711, 5.083], [6.003, 0.977, 13.552], [1.421, 1.264, 5.337], [6.504, 0.798, 9.904], [6.534, 1.057, 5.762], [5.37, 5.598, 5.775], [3.96, 1.207, 10.233], [6.884, 3.307, 10.558], [9.245, 7.572, 10.467], [4.398, 3.188, 12.131], [9.181, 1.003, 5.403], [1.27, 0.757, 8.634], [0.792, 1.372, 14.345], [8.85, 1.438, 10.471], [0.269, 9.429, 5.538], [5.67, 9.144, 5.57], [9.724, 8.922, 14.378], [3.4, 7.458, 8.934], [2.613, 5.385, 7.378], [4.799, 6.956, 11.258], [7.86, 4.992, 7.939], [8.038, 2.604, 7.12], [4.025, 8.01, 10.341], [3.978, 0.631, 5.538], [2.709, 4.539, 5.994], [8.852, 6.138, 9.873], [1.249, 8.899, 10.739], [3.137, 3.019, 6.291], [5.168, 0.045, 7.835], [8.206, 8.943, 8.162], [1.365, 9.933, 9.525], [0.126, 0.5, 5.92], [1.202, 4.577, 5.401], [2.591, 0.856, 7.707], [4.591, 0.672, 12.769], [9.595, 8.329, 7.583], [6.825, 8.054, 5.844], [4.338, 4.995, 9.347], [2.78, 1.459, 6.206], [7.099, 1.406, 12.446], [8.992, 4.563, 5.6], [10.257, 8.175, 13.061], [10.44, 6.802, 5.609], [4.948, 9.269, 10.032], [10.389, 5.257, 6.082], [1.033, 2.463, 13.138], [3.793, 6.082, 8.218], [0.334, 7.694, 10.166], [9.635, 3.758, 9.729], [7.312, 1.787, 10.878], [3.939, 5.173, 5.106], [8.042, 10.459, 7.596], [7.034, 8.044, 7.473], [0.086, 0.824, 7.533], [4.993, 6.322, 7.175], [9.786, 8.22, 5.968], [7.77, 4.099, 6.589], [8.314, 8.718, 9.756], [9.235, 4.966, 8.808], [5.075, 0.26, 9.456], [6.305, 4.276, 5.931], [5.329, 0.082, 6.212], [10.109, 2.438, 10.488], [7.97, 1.132, 6.484], [10.423, 5.112, 7.716], [1.959, 8.646, 18.136], [4.749, 3.416, 20.326], [2.034, 3.531, 20.182], [5.748, 7.113, 23.863], [7.863, 5.198, 18.125], [7.767, 2.304, 18.811], [5.143, 2.798, 17.976], [4.61, 0.278, 19.932], [1.881, 7.13, 20.12], [8.511, 1.862, 22.101], [1.791, 8.858, 23.489], [4.377, 0.11, 22.39], [9.786, 9.044, 18.136], [9.625, 3.612, 22.39], [8.782, 6.913, 18.101], [5.789, 5.356, 21.907], [2.031, 0.292, 16.524], [5.047, 7.729, 14.78], [7.723, 0.028, 16.869], [8.19, 7.108, 23.915], [2.938, 0.109, 23.914], [3.262, 5.36, 22.102], [7.275, 7.999, 18.869], [0.498, 7.111, 23.861], [10.292, 6.89, 16.367], [5.748, 3.609, 23.865], [0.541, 8.858, 21.904], [2.939, 3.609, 23.917], [1.79, 5.359, 23.489], [8.19, 0.109, 23.913], [7.043, 8.858, 23.49], [10.268, 1.75, 18.145], [1.791, 1.857, 23.489], [2.936, 5.236, 18.443], [0.539, 5.36, 21.903], [9.896, 0.116, 20.268], [0.569, 8.816, 19.779], [4.595, 7.267, 20.255], [3.262, 1.861, 22.101], [8.513, 8.859, 22.1], [8.51, 5.36, 22.099], [8.666, 0.396, 18.579], [7.106, 0.076, 19.819], [4.543, 8.755, 18.192], [9.758, 7.225, 20.16], [8.19, 3.611, 23.917], [5.789, 1.851, 21.907], [3.318, 7.158, 18.756], [0.538, 1.85, 21.905], [4.686, 4.089, 13.941], [2.352, 7.861, 15.641], [7.042, 1.858, 23.491], [5.866, 8.897, 19.799], [3.188, 10.419, 18.215], [1.036, 5.247, 19.933], [0.95, 1.826, 19.832], [9.174, 3.762, 18.187], [4.376, 3.611, 22.393], [5.976, 1.9, 19.719], [2.939, 7.109, 23.915], [5.79, 8.857, 21.907], [1.893, 0.008, 19.84], [9.627, 0.11, 22.388], [7.042, 5.359, 23.491], [3.262, 8.859, 22.1], [0.498, 3.611, 23.859], [4.377, 7.111, 22.39], [5.749, 0.11, 23.863], [0.498, 0.11, 23.861], [10.383, 2.738, 12.045], [10.497, 5.303, 14.918], [10.398, 5.431, 18.393], [9.627, 7.11, 22.388], [1.506, 2.236, 16.12], [0.502, 8.805, 16.105], [0.557, 9.304, 12.149], [7.044, 6.465, 14.39], [2.594, 1.999, 18.328], [6.021, 5.243, 10.618], [6.471, 10.159, 14.351], [6.22, 9.318, 16.219], [4.773, 0.376, 16.797], [2.729, 8.47, 11.198], [9.986, 3.573, 20.166], [8.775, 5.334, 14.157], [3.462, 2.886, 15.451], [10.01, 3.915, 16.314], [5.972, 5.095, 12.664], [3.263, 7.491, 13.852], [3.57, 3.545, 18.921], [3.306, 5.517, 14.08], [6.003, 4.965, 15.203], [5.792, 2.235, 14.612], [1.154, 3.845, 14.005], [4.944, 2.115, 16.298], [7.601, 7.385, 16.209]]}, "structure_after_r2SCAN": {"cell_angstrom": [10.5, 10.5, 29.0], "elements": "O O O O Si O O Si O O O Si O O Si O O Si O O O O O O O O O O Si O Si O Si O O Si O Si O O O O Si O Si O O Si O O Si Si Si O O Si O O O O O Si Si O Si Si O Si Si Si O O O O O O O O O O O Hf Hf O Hf Hf O O O O O O O O O O O O O Hf O Hf O Hf O O O Hf O O O O Hf O O O O O Hf O Hf O Hf Hf Hf Hf Hf Hf Hf Hf O O O Hf Hf O O Hf O O O Hf O Hf Po Po O Po O Po O Po O O O O O O O Po Ga O O O O Ga O", "tags": "10111101010011110011001101001001100010001001010101010111000000010100100111211111222121211122212122222212121112221111221211211111212212222222111211111111111111111111111", "positions_angstrom": [[0.993, 1.976, 9.645], [8.316, 8.392, 5.262], [0.77, 7.038, 13.456], [2.332, 1.717, 12.256], [3.863, 1.72, 11.751], [9.032, 7.686, 12.077], [6.318, 6.711, 5.083], [6.217, 1.028, 13.374], [1.421, 1.264, 5.337], [6.525, 0.795, 9.84], [6.534, 1.057, 5.762], [5.37, 5.598, 5.775], [3.968, 1.196, 10.186], [6.907, 3.36, 10.26], [9.25, 7.585, 10.467], [4.434, 3.195, 12.03], [9.181, 1.003, 5.403], [1.27, 0.757, 8.634], [0.82, 1.425, 14.348], [8.894, 1.514, 10.227], [0.269, 9.429, 5.538], [5.67, 9.144, 5.57], [9.768, 8.974, 14.382], [3.406, 7.464, 8.924], [2.613, 5.385, 7.378], [4.822, 6.98, 11.234], [7.86, 4.992, 7.939], [8.038, 2.604, 7.12], [4.026, 8.024, 10.326], [3.978, 0.631, 5.538], [2.709, 4.539, 5.994], [8.816, 6.174, 9.841], [1.24, 8.912, 10.729], [3.137, 3.019, 6.291], [5.168, 0.045, 7.835], [8.206, 8.943, 8.162], [1.338, 9.932, 9.508], [0.126, 0.5, 5.92], [1.202, 4.577, 5.401], [2.591, 0.856, 7.707], [4.768, 0.684, 12.665], [9.595, 8.329, 7.583], [6.825, 8.054, 5.844], [4.332, 4.993, 9.338], [2.78, 1.459, 6.206], [7.24, 1.564, 12.251], [8.992, 4.563, 5.6], [10.264, 8.257, 13.044], [10.44, 6.802, 5.609], [4.967, 9.27, 10.028], [10.389, 5.257, 6.082], [1.113, 2.419, 13.086], [3.793, 6.082, 8.218], [0.342, 7.684, 10.176], [9.744, 3.875, 9.825], [7.369, 1.868, 10.671], [3.939, 5.173, 5.106], [8.042, 10.459, 7.596], [7.034, 8.044, 7.473], [0.086, 0.824, 7.533], [4.993, 6.322, 7.175], [9.786, 8.22, 5.968], [7.77, 4.099, 6.589], [8.332, 8.743, 9.759], [9.235, 4.966, 8.808], [5.088, 0.255, 9.439], [6.305, 4.276, 5.931], [5.329, 0.082, 6.212], [10.173, 2.461, 10.438], [7.97, 1.132, 6.484], [10.423, 5.112, 7.716], [2.339, 8.704, 17.931], [5.116, 3.516, 20.098], [2.415, 3.592, 19.966], [6.119, 7.209, 23.635], [8.19, 5.277, 17.939], [8.135, 2.374, 18.601], [5.495, 2.829, 17.762], [4.976, 0.351, 19.672], [2.259, 7.196, 19.886], [8.881, 1.957, 21.872], [2.161, 8.954, 23.261], [4.748, 0.205, 22.162], [10.211, 9.153, 17.836], [9.995, 3.707, 22.162], [9.117, 6.984, 17.922], [6.16, 5.452, 21.679], [2.235, 0.312, 16.381], [5.347, 7.758, 14.609], [8.035, 0.103, 16.681], [8.561, 7.203, 23.687], [3.309, 0.205, 23.685], [3.632, 5.456, 21.873], [7.666, 8.195, 18.615], [0.868, 7.207, 23.633], [10.539, 6.933, 16.211], [6.119, 3.705, 23.636], [0.911, 8.953, 21.676], [3.309, 3.705, 23.689], [2.161, 5.455, 23.261], [8.56, 0.204, 23.685], [7.413, 8.954, 23.262], [10.646, 1.82, 17.897], [2.162, 1.953, 23.261], [3.288, 5.298, 18.227], [0.91, 5.456, 21.675], [10.263, 0.193, 20.023], [0.962, 8.893, 19.563], [4.968, 7.368, 20.011], [3.632, 1.956, 21.872], [8.883, 8.954, 21.872], [8.881, 5.456, 21.871], [8.998, 0.467, 18.377], [7.469, 0.182, 19.638], [4.931, 8.822, 17.929], [10.096, 7.374, 19.91], [8.56, 3.706, 23.688], [6.159, 1.947, 21.679], [3.702, 7.22, 18.508], [0.909, 1.946, 21.677], [4.807, 4.107, 13.823], [2.662, 7.742, 15.536], [7.412, 1.953, 23.263], [6.217, 9.005, 19.578], [3.526, 10.47, 17.97], [1.446, 5.315, 19.726], [1.322, 1.895, 19.63], [9.513, 3.847, 18.03], [4.746, 3.706, 22.165], [6.332, 1.982, 19.519], [3.309, 7.204, 23.686], [6.16, 8.953, 21.678], [2.262, 0.087, 19.619], [9.998, 0.206, 22.16], [7.412, 5.455, 23.263], [3.632, 8.955, 21.872], [0.869, 3.707, 23.631], [4.747, 7.207, 22.162], [6.119, 0.206, 23.634], [0.868, 0.205, 23.633], [10.426, 2.589, 12.012], [10.772, 5.363, 14.739], [10.733, 5.51, 18.247], [9.998, 7.206, 22.16], [1.69, 2.274, 16.051], [0.807, 8.829, 15.929], [0.524, 9.384, 12.098], [7.258, 6.417, 14.311], [2.942, 2.071, 18.098], [6.052, 5.266, 10.511], [6.773, 10.214, 14.115], [6.56, 9.398, 15.998], [5.024, 0.415, 16.501], [2.728, 8.496, 11.178], [10.361, 3.621, 19.948], [8.986, 5.276, 14.145], [3.706, 2.994, 15.309], [10.421, 3.946, 16.189], [6.141, 5.055, 12.506], [3.555, 7.558, 13.751], [3.941, 3.608, 18.697], [3.485, 5.59, 13.843], [6.14, 4.971, 15.1], [6.026, 2.282, 14.42], [1.332, 3.876, 13.784], [5.199, 2.18, 16.096], [7.807, 7.4, 16.047]]}, "run_times": ["melt and quench of 2 cells with the learned potential PET-MAD, 64 runs (167 atoms): 2,151 to 11,276 s each on 4 vCPUs (AMD EPYC, Intel Xeon).", "r²SCAN relaxation, 127 runs (167 atoms): 520 to 3,984 s each on 16 vCPUs (AMD EPYC, Intel Xeon).", "HSE06 single point, 4 runs (167 atoms): 663 to 1,108 s each on 16 vCPUs (AMD EPYC, Intel Xeon)."]}